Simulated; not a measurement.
{"formula": "Mg3As2", "space_group": "Ia-3", "property": "electric field gradients and quadrupole couplings", "method": {"name": "r²SCAN", "program": "dft", "known_error": "In our tests on 74 crystals, 83 quadrupole couplings of various elements lay typically 10% from the measured ones, and within 25% four times in five, though small ones can be far off."}, "notes": ["The gradients are for atoms at rest. Vzz is the tensor's principal value of largest size. A coupling is the size of eQVzz/h, for the isotope's tabulated quadrupole moment Q (Stone, IAEA, INDC(NDS)-0833, 2021). A site's number counts its element's sites in the structure's order.", "The remaining notes are on the crystal's structure and ground state.", "The gap in r²SCAN is typically 20 to 30% too narrow, by our tests."], "values": {"sites": {"Mg": {"Vzz_1e21_V_per_m2": -0.96, "asymmetry": 0.71, "isotope": "25Mg", "quadrupole_coupling_size_MHz": 4.6, "highest_NQR_line_MHz": 1.28}, "As1": {"Vzz_1e21_V_per_m2": -0.81, "asymmetry": 0.0, "Vzz_axis": "along ⟨111⟩", "isotope": "75As", "quadrupole_coupling_size_MHz": 6.09, "highest_NQR_line_MHz": 3.05}, "As2": {"Vzz_1e21_V_per_m2": 0.45, "asymmetry": 0.35, "Vzz_axis": "at 48° to its shortest bond (to Mg)", "isotope": "75As", "quadrupole_coupling_size_MHz": 3.37, "highest_NQR_line_MHz": 1.72}}}, "structure": {"cell": {"a": 12.362}, "sites": [["Mg", "48e", 0.105, 0.1357, 0.6295], ["As", "8a", 0, 0, 0], ["As", "24d", 0.2722, 0, 0.25]], "relaxed_in": "r²SCAN", "starting_structure": "a calculated one from the Materials Project"}, "ground_state": {"method": "r²SCAN", "program": "dft", "energy_above_hull_meV_per_atom": 0, "magnetic_order": "none"}, "notes_on_the_results": {"notes": ["By Löwdin's projections, As1's p orbital along the axis of Vzz holds 1.73 electrons, and the two across it 1.69 each on average; As2's p orbital along the axis of Vzz holds 1.69 electrons, and the two across it 1.70 each on average. These counts move charge from anions to cations, so they compare only between sites with like neighbours, and to about 0.03 electron. In our tests an imbalance of under 0.2 electron followed the gradient poorly."]}, "run_times": {"this_property": ["r²SCAN single point with electric field gradients (40 atoms, 4×4×4 k-mesh): 16 s on 16 vCPUs (AMD EPYC).", "r²SCAN single point (40 atoms, 4×4×4 k-mesh): 13 s on 16 vCPUs (AMD EPYC).", "Together these used 7.7 vCPU-minutes."]}}